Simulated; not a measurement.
{"material": "amorphous SiO₂/largely crystalline HfO₂ with an oxide layer of 50% Ce and 50% Sc", "family": "dipole layers between amorphous silica and largely crystalline hafnia", "design": {"dopant": "Sc", "codopant": "Ce", "share": 50}, "added_cations_1e14_per_cm2": {"Ce": 3.63, "Sc": 3.63}, "method": "Learned potentials made this structure. NEP89 quenched the two films, and PET-MAD relaxed them, and then, with every mass set to 25 u, melted the middle of the stack at 5000 K, held it at 3200 K for 4.5 ps, cooled it to 1400 K in 9 ps and then to 100 K, and relaxed it. r²SCAN at 500 eV (PAW, Γ point, dipole correction) then relaxed it for up to 12 steps, towards 0.12 eV/Å. Atoms tagged 0 stayed where the potentials put them, and those tagged 2 moved as one body. The undoped stacks' and crystalline oxides' values were calculated beforehand in the DFT code, with the same PAW files. A threshold shift is the vacuum step of a blank, which is the same stack with a layer of HfO₂, less this stack's.", "check_against_measurements": "This method missed its check: for six elements, differences between mean shifts were 0.32 V off, where 0.25 was allowed and predicting no change gives 0.44. That supports a large change's direction, and not its size. The other quantities are unchecked. No measured shift was compared for Ce. Measured with Sc alone, in other stacks: −0.05 V for a whole film of its oxide, with fixed charge taken out (Adachi et al., ECS Transactions 11(4), 157, 2007).", "limits": "There is no silicon channel, gate metal or fixed charge, and the layer was put at the interface by hand. The potentials have no explicit long-range electrostatics. PET-MAD's energies favour large dipoles more than r²SCAN's do, so it probably exaggerates differences between layers. The slab's free faces can set its gap. The melt's height is fixed by an assumed volume for each oxide, which the added thickness mostly repeats.", "note": "This is one small glass. Its step scatters from glass to glass by 0.6 to 1.2 V, depending on the layer, so only the mean of many is a prediction. A state's shares are as the DFT code divides it among the atoms, and another division would give other shares.", "zero_of_the_shifts": "The blank only adds HfO₂ to HfO₂, which should shift nothing, yet its vacuum step lies 0.26 ± 0.05 V from that of the stack with no layer, for an unknown cause. So the zero of these shifts is unsure by about that much, and those from the blank were mostly more negative than the measured ones.", "threshold_shift_of_all_cells_V": {"mean": -0.417, "standard_error": 0.062, "cells": 126, "mean_from_the_stack_with_no_layer": -0.152}, "r2SCAN": {"vacuum_step_hafnia_less_silica_eV": -0.921, "slab_gap_eV": 1.38, "highest_filled_state_shares": {"Si": 0.0, "O": 0.95, "Hf": 0.05, "Ce": 0.0, "Sc": 0.0}, "lowest_empty_state_shares": {"Si": 0.0, "O": 0.04, "Hf": 0.0, "Ce": 0.95, "Sc": 0.0}, "threshold_shift_V": -0.695, "largest_force_left_eV_per_angstrom": 1.943, "dopants": {"Ce": {"effective_coordination_number": 4.98, "oxygen_bond_angstrom": 2.229, "share_of_its_oxygens_on_Si": 0.32, "share_of_its_oxygens_on_Hf": 0.68}, "Sc": {"effective_coordination_number": 4.97, "oxygen_bond_angstrom": 2.088, "share_of_its_oxygens_on_Si": 0.65, "share_of_its_oxygens_on_Hf": 0.4}}, "Si_O_Si_bridges": 40, "oxygens_on_one_Si": 16, "O_O_bonds": 0}, "structure_from_the_learned_potentials": {"cell_angstrom": [10.5, 10.5, 29.0], "elements": "Si O Si O O O O O O Si O O O O Si Si O Si O Si O O O O Si O Si Si O O Si O O Si Si Si O O O Si O Si O O O Si Si Si Si O O O O O O O O O O O Si Si O O Si O O Si O O O O Hf O O O O O O O O O O O Hf Hf Hf O Hf O O O O O Hf Hf O O Hf O Hf O O O Hf O O O O Hf Hf O O Hf O O O O Hf Hf O O Hf Hf O O Hf O O Hf O O O Hf Hf O O O Hf O Hf O Hf O O Ce O O O O Sc Sc O O Ce O O Ce O Ce Sc Sc O O O O", "tags": "1110101011001010111000011000011000001001101011011110011011100010000111001111212221121112122211122121222212112221222121112112111221111221122122221111111111111111111111", "positions_angstrom": [[3.785, 10.21, 11.971], [0.285, 0.27, 10.422], [0.163, 7.694, 13.06], [9.895, 1.526, 6.176], [6.172, 3.675, 11.858], [2.95, 8.216, 5.454], [9.376, 7.535, 14.067], [3.954, 6.67, 8.879], [9.242, 2.74, 10.674], [10.218, 0.212, 11.933], [7.539, 0.433, 5.408], [5.524, 9.154, 5.379], [10.232, 4.919, 9.916], [8.316, 4.594, 7.82], [6.443, 9.419, 10.924], [4.426, 3.384, 8.702], [3.967, 2.266, 12.72], [6.979, 5.287, 8.553], [1.393, 2.622, 10.453], [0.412, 2.685, 6.719], [1.203, 8.597, 7.366], [1.874, 0.763, 8.344], [1.94, 2.366, 6.303], [5.786, 6.35, 12.097], [6.836, 5.236, 11.688], [10.326, 4.081, 6.154], [7.068, 9.426, 5.85], [8.041, 10.284, 8.449], [0.317, 2.795, 8.348], [5.681, 8.4, 9.905], [6.01, 3.681, 15.601], [9.375, 7.399, 7.4], [2.1, 6.208, 6.949], [9.219, 7.242, 5.782], [4.06, 9.236, 6.109], [2.875, 1.327, 7.154], [0.686, 1.031, 12.93], [3.12, 4.274, 8.374], [8.546, 5.795, 5.457], [0.007, 3.31, 9.852], [5.336, 10.477, 11.515], [1.636, 7.568, 6.176], [7.552, 10.181, 9.965], [5.764, 4.244, 8.349], [7.19, 8.789, 12.186], [4.511, 3.347, 11.712], [8.265, 1.59, 6.285], [5.138, 7.724, 8.548], [0.325, 6.369, 10.28], [4.442, 2.83, 10.192], [8.702, 0.665, 12.378], [0.289, 7.352, 5.249], [3.415, 0.221, 6.11], [6.382, 6.733, 8.0], [9.177, 3.049, 14.043], [9.588, 9.929, 8.113], [7.313, 5.414, 10.137], [2.849, 0.472, 10.887], [7.559, 3.73, 16.273], [7.849, 1.303, 7.864], [10.303, 8.498, 8.163], [2.657, 5.803, 8.423], [1.828, 6.176, 9.751], [7.112, 9.356, 7.481], [8.732, 4.411, 6.276], [4.313, 8.902, 7.66], [8.168, 8.371, 5.248], [1.666, 1.061, 9.977], [1.326, 9.076, 16.218], [10.328, 7.779, 9.632], [4.19, 2.051, 7.8], [7.878, 3.098, 5.783], [2.566, 1.904, 19.574], [4.248, 9.049, 16.472], [4.176, 8.38, 19.515], [0.808, 0.548, 19.982], [0.825, 4.245, 23.751], [7.6, 6.028, 19.832], [4.327, 4.246, 23.751], [0.826, 9.494, 23.752], [9.578, 1.836, 21.742], [6.413, 8.679, 18.186], [1.238, 8.405, 18.988], [7.827, 9.493, 23.751], [0.021, 1.64, 14.654], [7.938, 5.004, 18.079], [4.542, 9.914, 18.262], [4.328, 9.494, 23.751], [2.521, 7.131, 19.642], [6.078, 9.811, 21.932], [6.075, 1.838, 21.742], [9.578, 9.811, 21.931], [8.002, 6.331, 16.3], [7.849, 1.027, 19.996], [4.187, 4.526, 18.339], [2.576, 8.344, 23.322], [4.324, 7.054, 23.689], [1.048, 5.772, 20.168], [9.578, 3.094, 23.324], [4.198, 7.33, 14.486], [4.327, 5.679, 22.221], [7.829, 4.244, 23.752], [7.829, 7.052, 23.692], [4.328, 1.804, 23.698], [5.956, 7.18, 19.559], [2.577, 4.563, 21.933], [4.362, 5.866, 20.06], [1.842, 1.866, 15.301], [9.578, 4.558, 21.929], [6.077, 3.094, 23.325], [9.578, 8.343, 23.323], [9.343, 3.607, 18.629], [0.827, 7.052, 23.696], [4.328, 0.432, 22.226], [2.571, 7.09, 21.738], [4.379, 0.612, 20.068], [0.828, 1.803, 23.697], [6.5, 3.701, 18.79], [8.438, 4.928, 14.707], [0.828, 9.984, 17.957], [2.579, 1.841, 21.743], [7.112, 9.036, 15.346], [0.815, 4.552, 18.667], [2.577, 3.096, 23.326], [6.249, 5.045, 14.688], [9.843, 0.955, 17.808], [6.018, 1.987, 19.615], [6.078, 4.561, 21.933], [6.078, 7.087, 21.74], [9.702, 1.88, 19.629], [10.291, 5.296, 15.33], [9.434, 8.892, 17.486], [2.408, 3.353, 18.096], [7.828, 0.429, 22.224], [0.827, 5.681, 22.222], [0.87, 3.052, 20.029], [5.698, 2.287, 14.859], [7.827, 1.802, 23.694], [0.829, 0.431, 22.225], [0.296, 6.587, 11.88], [7.829, 5.678, 22.222], [9.58, 7.086, 21.74], [6.077, 8.344, 23.321], [2.578, 9.815, 21.934], [1.57, 7.668, 13.836], [5.886, 7.352, 15.953], [4.716, 3.891, 16.546], [5.958, 0.851, 17.907], [3.626, 4.679, 11.895], [8.146, 4.96, 12.619], [8.283, 9.361, 13.695], [2.896, 8.862, 14.967], [9.242, 0.184, 15.136], [9.923, 5.914, 17.976], [3.688, 6.693, 12.453], [3.529, 10.371, 13.621], [10.218, 9.146, 12.424], [10.315, 7.147, 16.327], [2.549, 5.864, 18.049], [7.942, 10.277, 17.068], [8.195, 2.686, 12.261], [3.729, 1.747, 14.543], [2.692, 0.423, 18.077], [3.457, 8.629, 11.74], [4.237, 3.09, 19.77], [5.708, 6.085, 17.831]]}, "structure_after_r2SCAN": {"cell_angstrom": [10.5, 10.5, 29.0], "elements": "Si O Si O O O O O O Si O O O O Si Si O Si O Si O O O O Si O Si Si O O Si O O Si Si Si O O O Si O Si O O O Si Si Si Si O O O O O O O O O O O Si Si O O Si O O Si O O O O Hf O O O O O O O O O O O Hf Hf Hf O Hf O O O O O Hf Hf O O Hf O Hf O O O Hf O O O O Hf Hf O O Hf O O O O Hf Hf O O Hf Hf O O Hf O O Hf O O O Hf Hf O O O Hf O Hf O Hf O O Ce O O O O Sc Sc O O Ce O O Ce O Ce Sc Sc O O O O", "tags": "1110101011001010111000011000011000001001101011011110011011100010000111001111212221121112122211122121222212112221222121112112111221111221122122221111111111111111111111", "positions_angstrom": [[3.858, 10.499, 12.061], [0.394, 0.177, 10.414], [0.308, 7.547, 12.958], [9.895, 1.526, 6.176], [6.291, 3.773, 11.575], [2.95, 8.216, 5.454], [9.512, 7.266, 13.926], [3.954, 6.67, 8.879], [9.112, 2.644, 10.556], [10.377, 0.081, 11.937], [7.539, 0.433, 5.408], [5.524, 9.154, 5.379], [10.195, 4.882, 9.837], [8.316, 4.594, 7.82], [6.389, 9.456, 10.893], [4.426, 3.384, 8.702], [4.14, 2.87, 12.937], [6.977, 5.31, 8.495], [1.303, 2.62, 10.484], [0.412, 2.685, 6.719], [1.203, 8.597, 7.366], [1.874, 0.763, 8.344], [1.94, 2.366, 6.303], [6.087, 6.372, 12.068], [7.072, 5.233, 11.555], [10.326, 4.081, 6.154], [7.068, 9.426, 5.85], [8.041, 10.284, 8.449], [0.317, 2.795, 8.348], [5.541, 8.35, 9.988], [6.621, 3.49, 15.085], [9.375, 7.399, 7.4], [2.1, 6.208, 6.949], [9.219, 7.242, 5.782], [4.06, 9.236, 6.109], [2.875, 1.327, 7.154], [0.88, 0.784, 12.981], [3.12, 4.274, 8.374], [8.546, 5.795, 5.457], [-0.101, 3.26, 9.845], [5.34, 10.612, 11.363], [1.636, 7.568, 6.176], [7.53, 10.116, 9.942], [5.764, 4.244, 8.349], [7.059, 8.886, 12.214], [4.644, 3.534, 11.596], [8.265, 1.59, 6.285], [5.128, 7.726, 8.526], [0.286, 6.316, 10.205], [4.437, 2.769, 10.185], [8.87, 0.543, 12.342], [0.289, 7.352, 5.249], [3.415, 0.221, 6.11], [6.35, 6.756, 7.937], [9.565, 2.988, 13.803], [9.588, 9.929, 8.113], [7.43, 5.578, 10.016], [2.896, 0.649, 10.942], [8.07, 3.638, 15.896], [7.849, 1.303, 7.864], [10.303, 8.498, 8.163], [2.657, 5.803, 8.423], [1.798, 6.212, 9.696], [7.112, 9.356, 7.481], [8.732, 4.411, 6.276], [4.313, 8.902, 7.66], [8.168, 8.371, 5.248], [1.682, 1.104, 9.977], [1.697, 9.251, 15.709], [10.296, 7.761, 9.624], [4.19, 2.051, 7.8], [7.878, 3.098, 5.783], [3.121, 1.621, 19.174], [4.582, 8.759, 16.109], [4.656, 8.065, 19.16], [1.325, 0.228, 19.564], [1.35, 3.92, 23.315], [8.083, 5.728, 19.417], [4.851, 3.92, 23.316], [1.351, 9.169, 23.316], [10.103, 1.511, 21.306], [6.861, 8.444, 17.908], [1.841, 7.976, 18.199], [8.351, 9.168, 23.315], [0.166, 1.561, 14.622], [8.498, 4.772, 17.668], [5.001, 9.584, 17.875], [4.852, 9.169, 23.316], [3.045, 6.778, 19.172], [6.602, 9.486, 21.496], [6.6, 1.513, 21.306], [10.102, 9.486, 21.495], [8.548, 6.158, 16.061], [8.374, 0.71, 19.478], [4.8, 4.166, 17.9], [3.1, 8.018, 22.886], [4.848, 6.729, 23.253], [1.592, 5.439, 19.718], [10.102, 2.769, 22.888], [4.4, 7.182, 14.12], [4.852, 5.354, 21.786], [8.353, 3.919, 23.316], [8.354, 6.727, 23.256], [4.853, 1.479, 23.263], [6.435, 6.868, 19.152], [3.101, 4.238, 21.497], [4.864, 5.516, 19.613], [1.95, 2.075, 15.209], [10.102, 4.233, 21.493], [6.602, 2.768, 22.889], [10.102, 8.018, 22.887], [9.856, 3.334, 18.222], [1.351, 6.727, 23.26], [4.853, 0.107, 21.79], [3.096, 6.764, 21.302], [4.911, 0.314, 19.65], [1.352, 1.478, 23.262], [6.936, 3.419, 18.294], [9.0, 4.982, 14.382], [1.351, 9.797, 17.568], [3.103, 1.516, 21.308], [7.372, 8.825, 15.192], [1.397, 4.234, 18.203], [3.101, 2.77, 22.89], [6.589, 5.0, 14.475], [10.408, 0.79, 17.345], [6.536, 1.69, 19.193], [6.603, 4.236, 21.498], [6.602, 6.762, 21.304], [10.236, 1.617, 19.194], [10.871, 5.213, 14.935], [9.961, 8.683, 17.225], [3.044, 3.024, 17.66], [8.353, 0.104, 21.788], [1.351, 5.356, 21.786], [1.426, 2.745, 19.556], [6.765, 2.306, 14.075], [8.352, 1.477, 23.258], [1.353, 0.106, 21.789], [0.346, 6.443, 11.8], [8.354, 5.353, 21.786], [10.105, 6.761, 21.304], [6.601, 8.019, 22.886], [3.103, 9.49, 21.499], [1.679, 7.508, 13.768], [6.137, 7.087, 15.501], [5.213, 3.329, 15.895], [6.377, 0.58, 17.478], [3.816, 4.895, 11.388], [8.393, 4.876, 12.415], [8.445, 9.244, 13.565], [3.226, 8.884, 14.474], [9.306, 0.071, 14.99], [10.498, 5.622, 17.597], [4.059, 6.838, 12.024], [3.855, 10.834, 13.694], [10.324, 8.995, 12.357], [10.901, 7.015, 16.076], [3.123, 5.51, 17.596], [8.355, 9.988, 16.896], [8.184, 2.543, 12.341], [3.82, 2.153, 14.706], [3.221, 0.194, 17.674], [3.366, 8.935, 12.234], [4.787, 2.796, 19.391], [6.136, 5.814, 17.396]]}, "run_times": ["melt and quench of 2 cells with the learned potential PET-MAD, 64 runs (166 atoms): 2,159 to 4,455 s each on 4 vCPUs (AMD EPYC, Intel Xeon).", "r²SCAN relaxation, 127 runs (166 atoms): 387 to 5,953 s each on 16 vCPUs (AMD EPYC, Intel Xeon).", "HSE06 single point, 4 runs (166 atoms): 468 to 1,099 s each on 16 vCPUs (AMD EPYC, Intel Xeon)."]}